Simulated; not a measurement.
{"formula": "Sr2TmRuO6", "space_group": "P2_1/c", "property": "dielectric response", "method": {"name": "r²SCAN finite displacements for the vibrations and the Born charges, by forces and Berry phases, and HSE06 perturbation theory for the electronic permittivity, at 0 K, in its magnetic order", "program": "our DFT code", "known_error": "In our tests of this method on magnetic insulators in which HSE06 gave a value, most of them with a U, the electronic permittivity was typically 5% from the measured one (12 crystals, whose mean errors reached 10%), and the static one typically 7% (15, many measured at room temperature, whose mean errors reached 21%), but no tested crystal had 4f in the core or had a moment on a 4d or 5d metal."}, "notes": ["Perturbation theory here doesn't take r²SCAN with spin, so the electronic permittivity is HSE06's, on the same structure.", "The indices and the reflectance, at normal incidence, hold well below the gap and above the vibrations, and the polarisability is by Clausius and Mossotti's relation. A single permittivity is a mean over directions, and the single index and the reflectance follow from the mean electronic permittivity. The principal indices are listed lowest first, and the birefringence is their spread.", "Tensors have x along a and y in the plane of a and b, and a Born tensor is that of the atom at its site's listed position, with a row for each direction of the field. An element's sites are numbered in the structure's order.", "The listed frequencies are harmonic, at Γ and transverse, with each degenerate set given once. Stability away from Γ wasn't calculated.", "The remaining notes are on the crystal's structure and ground state.", "Tm is calculated as trivalent, with its 4f electrons held in the core, so their moment and levels are left out. Its PAW file is pslibrary's, regenerated with an added f projector that was set by agreement with VASP.", "Tm's empty 4f level may really lie below the conduction band, and narrow the gap.", "r²SCAN can choose the wrong magnetic order, or give one to a crystal that really has none."], "caution": "Some of these results are doubtful; see the notes after them.", "structure": {"cell": {"a": 5.738, "b": 5.754, "c": 9.916, "beta": 125.09}, "sites": [["Sr", "4e", 0.2568, 0.0283, 0.7508], ["Tm", "2a", 0, 0, 0], ["Ru", "2d", 0.5, 0, 0.5], ["O", "4e", 0.1979, 0.0135, 0.2642], ["O", "4e", 0.2677, 0.7055, 0.0346], ["O", "4e", 0.3321, 0.2313, 0.0355]], "relaxed_in": "r²SCAN", "starting_structure": "a calculated one from the Materials Project"}, "values": {"static_permittivity": 21.7, "electronic_permittivity": 4.82, "ionic_permittivity": 16.9, "refractive_index": 2.19, "principal_refractive_indices": [2.188, 2.191, 2.205], "birefringence": 0.017, "reflectance_below_the_gap": 0.14, "electronic_polarisability_Å3_per_formula_unit": 17.9, "static_permittivity_tensor": [[20.7, 0, -0.2], [0, 22.6, 0], [-0.2, 0, 21.7]], "electronic_permittivity_tensor": [[4.8, 0, -0.02], [0, 4.8, 0], [-0.02, 0, 4.86]], "born_charges_e": [{"site": "Sr", "mean": 2.49, "tensor": [[2.53, -0.13, -0.1], [-0.15, 2.48, 0.06], [0.06, 0.11, 2.47]]}, {"site": "Tm", "mean": 5.23, "tensor": [[5.24, -0.45, 0.69], [0.38, 5.23, 0.02], [-0.58, 0.12, 5.21]]}, {"site": "Ru", "mean": 6.04, "tensor": [[6.05, -0.16, -0.24], [0.05, 6.05, -0.05], [0.11, -0.02, 6.02]]}, {"site": "O1", "mean": -2.7, "tensor": [[-1.81, 0, -0.38], [-0.07, -1.63, 0.09], [-0.28, 0.07, -4.65]]}, {"site": "O2", "mean": -2.71, "tensor": [[-3.39, 1.49, 0.13], [1.43, -3.03, -0.1], [0.24, -0.11, -1.71]]}, {"site": "O3", "mean": -2.72, "tensor": [[-2.97, -1.4, 0.12], [-1.52, -3.46, 0.23], [0.21, 0.26, -1.72]]}], "infrared_active_frequencies_cm-1": [85, 90, 103, 118, 122, 124, 132, 139, 145, 190, 196, 199, 203, 205, 214, 266, 271, 277, 291, 309, 332, 349, 359, 366, 381, 396, 431, 534, 538, 546, 547, 552, 562], "permittivity_that_each_adds": [0.06, 0.2, 0.15, 0.27, 0.54, 0.03, 1.16, 0.68, 0.47, 1.77, 1.58, 2.56, 0.95, 0.71, 0.09, 0.02, 0.0, 0.05, 0.02, 0.11, 0.0, 0.82, 0.85, 1.03, 0.05, 0.02, 0.01, 0.06, 0.94, 0.01, 0.87, 0.8, 0.0], "other_optical_frequencies_cm-1": [89, 109, 112, 127, 131, 132, 143, 158, 165, 222, 236, 269, 326, 352, 387, 396, 404, 429, 577, 580, 585, 707, 747, 775], "highest_polar_longitudinal_frequency_cm-1": 740}, "ground_state": {"method": "r²SCAN", "program": "our DFT code", "energy_above_hull_meV_per_atom": 0, "magnetic_order_without_4f_moments": "antiferromagnetic"}, "notes_on_the_results": {"notes": ["Of the 16.9 that the ions add to the mean permittivity, 2.56 comes from the vibration at 199 cm⁻¹ (kinetic energy 45% Tm, 36% O and 17% Ru), 1.77 from that at 190 cm⁻¹ (36% Tm, 36% O and 26% Ru) and 1.58 from that at 196 cm⁻¹ (50% Tm, 34% O and 11% Ru). The lowest vibration that adds 0.1 or more is at 90 cm⁻¹ (48% Tm and 42% Sr), and adds 0.20. The polar vibrations' mean frequency, weighted by what each adds and taken over inverse squares, is 193 cm⁻¹.", "The lowest optical vibration's kinetic energy is 48% Sr, 33% Tm and 10% O, and the highest one's 100% O.", "Where the gap without exact exchange is narrow or closed, as it is here, HSE06's electronic permittivity can be far off.", "The structure's symmetry forbids piezoelectricity.", "For comparison, the crystal was relaxed again and calculated wholly in PBEsol, with a U of 3.5 eV on Ru. Its volume there is 1.5% smaller. Its gap on the k-mesh is then 1.12 eV. That gives a mean electronic permittivity of 6.00 and a static one of 22.7, with the lowest vibration at 83 cm⁻¹. That relaxation, and any run in PBEsol with phonons or Berry phases, count in this record's times, but not in its values.", "The remaining notes are on the crystal's structure and ground state.", "Without a U, the gap in r²SCAN of a compound with moments on an open d shell can be several times too narrow.", "The ground state leaves out spin–orbit coupling, which is strong on Ru, and can change or remove the moments, and with them the order and any gap."]}, "run_times": {"this_property": ["Our DFT code, r²SCAN finite-difference Γ-point phonons with their ground state (20 atoms, 96 k-points, spin-polarised): 38 min on 16 vCPUs (AMD EPYC).", "Our DFT code, r²SCAN single point with Berry-phase polarisation, 31 runs (20 atoms, 245 k-points, spin-polarised): 28 to 82 s each on 16 vCPUs, summing to 29 min.", "Our DFT code, HSE06 single point (20 atoms, 36 k-points, spin-polarised): 8.2 min on 16 vCPUs (AMD EPYC).", "Our DFT code, HSE06 DFPT permittivity and Born charges with their ground state (20 atoms, 36 k-points, spin-polarised): 44 min on 32 vCPUs (AMD EPYC).", "Our DFT code, PBEsol+U single point (20 atoms, 36 k-points, spin-polarised): 31 s on 4 vCPUs (AMD EPYC).", "Our DFT code, PBEsol+U single point (20 atoms, 150 k-points, spin-polarised): 33 s on 16 vCPUs (AMD EPYC).", "Our DFT code, PBEsol+U relaxation (20 atoms, 36 k-points, spin-polarised, 8 steps): 73 s on 16 vCPUs (AMD EPYC).", "Our DFT code, PBEsol+U single point with band energies, 2 runs (20 atoms, 150 k-points, spin-polarised): 35 s (bands at 29 k-points) and 46 s (bands at 147 k-points) on 16 vCPUs (AMD EPYC).", "Our DFT code, PBEsol+U DFPT Γ-point phonons, permittivity and Born charges with their ground state (20 atoms, 96 k-points, 384-point k-mesh for the field's response in a reduced basis, spin-polarised): 26 min on 32 vCPUs (AMD EPYC).", "Together these used 58 vCPU-hours."]}}